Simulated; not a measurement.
{"formula": "TlMgPuCl6", "space_group": "P-31c", "property": "magnetic ground state among collinear orders", "method": {"name": "r²SCAN+rVV10", "program": "dft", "known_error": "On compounds of Ce, Yb and the actinides in our tests, it told rightly whether a magnet has a net moment or is an antiferromagnet in 29 of 41, and gave moments to 30 of 43 that have no magnetic order."}, "notes": ["The moments are spins alone, and a site's is that within a sphere whose radius is about 0.4 of its atom's shortest bond.", "The values with spin–orbit coupling rest on a further run, with no atom moved and the spins started along c. All the others leave it out. A small change in an actinide's spin doesn't show that the coupling matters little.", "A partly filled 5f shell has several states in r²SCAN, and a calculation can end in one that is up to 0.1 eV per atom above the lowest, with another gap and another ranking of the magnetic orders.", "The moments on plutonium are the spins alone, without the orbital moment, which opposes the spin and is usually as large or larger. The real moments on plutonium, and their order, may be quite different, or they may vanish. With five 5f electrons plutonium's real moment is about 1 μB at most, and with six it is zero, so a larger spin here doesn't mean a larger real moment.", "r²SCAN puts the filled 5f levels of plutonium too high and the empty ones too low, so the real gap may be much wider than r²SCAN's, as it was by 1.5 to 2 eV in our tests of three dioxides.", "With spin–orbit coupling a gap in r²SCAN+rVV10 is usually too narrow, so it needn't be nearer the real one than the gap without."], "caution": "Some of these results are doubtful; see the notes after them.", "values": {"magnetic_order": "ferromagnetic", "kind_of_order_is_decided_in_this_method": false, "net_moment_μB_per_formula_unit": 5.0, "magnetisation_T": 0.22, "site_moments_μB": {"Pu": 4.71}, "with_spin_orbit": {"sizes_of_spin_moments_μB": {"Pu": 4.55}, "net_spin_moment_μB_per_formula_unit": 4.86}, "without_it_on_the_same_k_points": {"sizes_of_spin_moments_μB": {"Pu": 4.71}, "net_spin_moment_μB_per_formula_unit": 5.0}, "list_of_orders_from_another_structure_or_filling": [{"order": "parallel spins", "energy_meV_per_magnetic_atom": 0}, {"order": "spins opposed in none of the Pu–Pu pairs at 6.88 Å and all at 7.67 Å", "energy_meV_per_magnetic_atom": 0.0}, {"order": "spins opposed in none of the Pu–Pu pairs at 6.88 Å and half at 7.67 Å", "energy_meV_per_magnetic_atom": 0.0}, {"order": "spins opposed in 2/3 of the Pu–Pu pairs at 6.88 Å and all at 7.67 Å", "energy_meV_per_magnetic_atom": 0.2}]}, "structure": {"cell": {"a": 6.877, "c": 13.159}, "sites": [["Tl", "2b", 0, 0, 0], ["Mg", "2c", "1/3", "2/3", 0.25], ["Pu", "2d", "2/3", "1/3", 0.25], ["Cl", "12i", 0.0238, 0.3852, 0.1387]], "relaxed_in": "r²SCAN+rVV10", "starting_structure": "a calculated one from the Alexandria database"}, "ground_state": {"method": "r²SCAN+rVV10", "program": "dft", "energy_above_hull_meV_per_atom": 63}, "notes_on_the_results": {"notes": ["By their coarse meshes of k-points, the list's energies can be several meV off.", "The runs in the list of orders had another structure, spin state or filling of the orbitals than the ground state, so their energies don't measure the coupling of its spins.", "The lowest orders that were compared lie within 1 meV per magnetic atom of each other, so in this method the crystal would order only below about 10 K, if at all, unless other pairs of spins couple more strongly.", "The magnetic order is undecided, since the lowest states are too close to rank with confidence. One of them has opposed spins and no net moment, and the values are for another.", "This is the lowest state found from 15 collinear starts. The list's distances and energies, per Pu, are from rougher runs with fewer k-points, on one structure close to the final one. With the two compared states relaxed and with the full k-points, the best other state lies 0.1 meV per Pu higher. The list leaves out further states, from +0.3 up.", "Parallel spins gain 276 meV per Pu on leaving the crystal's symmetry, under which the electrons share a degenerate level's orbitals equally. That comes from filling some of those orbitals rather than others, together with the distortion, and mostly from the filling if the atoms hardly move.", "Spin–orbit coupling, which the search of orders leaves out, splits an f shell's levels by itself, so the real crystal may gain nothing by distorting.", "A distortion to a lower symmetry strains the crystal by up to 0.2% and shifts atoms by up to 0.02 Å, which is averaged out in the structure that is given."]}}